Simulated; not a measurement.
{"step": "CCHCH(O)CHCC* → CCHCH(O)CCC* + H*", "face": "Ru(10-11)", "about": "Part of a network of reactions for the thermal atomic layer deposition of Ru on itself. The slab was cut from the crystal at rev-vdW-DF2's lattice (a = 2.711, c = 4.276 Å), and is 6.5 Å thick, with its lowest 50% of atoms held. In rev-vdW-DF2 its surface energy is 10% above that of the lowest face that was tried, (0001). In rev-vdW-DF2's tests of this slab with Cl, CO and an adatom, a finer k-mesh than the energies' moved an energy of adsorption by up to 0.02 eV (1.0%), a wider cell (where the site was the same) by 0.008 eV (0.4%), and more held layers by 0.09 eV (4.8%), where the percentages are of those energies' mean size.", "method": "Plane-wave PAW DFT in our DFT code. rev-vdW-DF2 made the structures and vibrations, from starts that learned potentials proposed, and r²SCAN+rVV10, optB88-vdW and RPBE are single points on those structures. optB88-vdW is close kin to rev-vdW-DF2, so their agreement shows little, and RPBE has no dispersion, so it binds large fragments too weakly. A star marks what is adsorbed. Each fragment is alone in its cell on a clean face, where a film that grows is crowded and rough. Energies are electronic, with no zero-point energy unless they say so. The slab is Ru56, with its lowest 28 atoms held, in a cell of 0.93 nm² by 22.5 Å, with a dipole correction. Its k-mesh is 2×2 shifted for structures and 3×3 for energies, which are extrapolated from a Gaussian smearing of 0.2 eV. Each energy had a search for lower electronic states. rev-vdW-DF2's also tested for a magnet, and the other methods have spin only where it found one. Wavenumbers are with the slab held still, so by the reduced mass the stretch of a bond to one of its atoms is too low, by up to about half where that atom is much the lighter. Reactants and products are each at their lowest found, and apart, from runs that aren't among those timed here. Atoms count as bonded within 1.22 times the sum of their covalent radii plus 0.1 Å, and hollows of different stacking aren't told apart.", "search": "The learned potential PET-MAD began 18 scans and 40 guesses with the bonds half made, and refined the lowest, which it also tried at 24 other places. Another learned potential climbed from 32 copies of the lowest tops. DFT tried 3 of the lowest paths, and a lower one may exist. Moves between sites and conformers are taken to be faster than the step. One calculator jumped between all these structures, which is the likely cause of any warning on its trajectory's energy.", "known_errors": ["Against 15 barriers of small molecules on Ru, Rh, Ir and NiAl, derived from measurements (three are those of functionals that match molecular beams, one of them RPBE), the mean absolute error was 0.41 eV (46% of the mean size) in rev-vdW-DF2, 0.50 (55%) in r²SCAN+rVV10, 0.35 (39%) in optB88-vdW and 0.16 (18%) in RPBE. On average rev-vdW-DF2 put the 7 from the gas 0.56 eV (77%) too low, the 5 splittings on the surface 0.29 eV (31%) too low and the 3 recombinations 0.28 eV (22%) too high. In rev-vdW-DF2, 29 differences between them of over 0.2 eV (0.87 on average) were 58% off, and 86% had the right sign. So rev-vdW-DF2 missed our pass mark (0.2 eV and 25%, with differences under 50% off and 85% right in sign). RPBE met it. Trends between faces are barely tested. No measured case had a halogen, a precursor or a large ligand, or was on Mo or a silicide.", "A random 162 steps were searched again on PET-MAD alone, about three times as hard and from another seed. In rev-vdW-DF2 its top was over 0.1 eV lower (about 14% of a typical barrier) in 24, and that much higher in 11. Only 10 of the lower ones were converged saddles that lead to the products, and those were at most 0.5 eV lower.", "As a test of the program alone, VASP made r²SCAN+rVV10 single points on the same structures for 1099 steps of smaller fragments without spin. Its barriers differed from our DFT code's by a mean 0.004 eV (0.6% of their mean size), and by at most 0.03."], "outcome": "The top is a saddle that was converged on DFT's forces, with a negative curvature along its mode. DFT relaxations from its two sides gave the structures before and after it. Those could stop at 0.05 eV/Å, so either may be a shelf and no true minimum.", "top_above_the_reactants_eV": {"rev-vdW-DF2": 1.49, "r²SCAN+rVV10": 1.54, "optB88-vdW": 1.6, "RPBE": 1.5, "range": "0.11 eV, 7% of their mean size (0.11 eV without RPBE)"}, "reaction_energy_eV": {"rev-vdW-DF2": 0.34, "r²SCAN+rVV10": 0.33, "optB88-vdW": 0.45, "RPBE": 0.3, "range": "0.15 eV, 42% of their mean size (0.12 eV without RPBE)", "signs": "agree"}, "rates": {"about": "By transition-state theory, at kT/h over the highest in free energy of the top and the two sides, with no tunnelling, diffusion or count of equivalent paths. Where two fragments meet, a constant is per site, and is to be multiplied by both coverages. The adsorbate's atoms vibrate harmonically on a rigid slab, with imaginary modes and those under 50 cm⁻¹ raised to that, which understates the entropy of what is loosely bound.", "°C": [200, 300, 400], "forward": {"rev-vdW-DF2_zero_point_change_to_the_top_eV": -0.18, "rev-vdW-DF2_prefactor_over_the_top_at_300_°C_per_s": "3.0e+13", "log10_rate_constant_per_s": {"rev-vdW-DF2": [-0.6, 1.9, 3.8], "r²SCAN+rVV10": [-1.1, 1.6, 3.4], "optB88-vdW": [-1.7, 1.0, 3.0], "RPBE": [-0.7, 1.9, 3.7], "range": [1.1, 0.9, 0.8], "range_without_RPBE": [1.1, 0.9, 0.8]}}, "backward": {"rev-vdW-DF2_zero_point_change_to_the_top_eV": -0.01, "rev-vdW-DF2_prefactor_over_the_top_at_300_°C_per_s": "9.4e+12", "log10_rate_constant_per_s": {"rev-vdW-DF2": [0.8, 3.0, 4.5], "r²SCAN+rVV10": [0.2, 2.5, 4.1], "optB88-vdW": [0.8, 3.0, 4.5], "RPBE": [0.3, 2.6, 4.2], "range": [0.6, 0.5, 0.4], "range_without_RPBE": [0.6, 0.5, 0.4]}}}, "in_rev-vdW-DF2": {"apart": {"CCHCH(O)CHCC*": "C to 4 Ru (×2); C to 2 Ru; C to 1 Ru (×2); O to 2 Ru", "CCHCH(O)CCC*": "C to 4 Ru (×2); C to 2 Ru (×2); O to 1 Ru; C to 1 Ru", "H*": "H to 3 Ru"}, "along_the_path": {"before": {"eV_against_the_top_on_the_structures_mesh": -1.15, "parting_C3–H4_Å": 1.1, "bonded": "C to 4 Ru (×2); C to 2 Ru; C to 1 Ru (×2); O to 2 Ru"}, "top": {"eV_against_the_top_on_the_structures_mesh": 0.0, "parting_C3–H4_Å": 1.56, "bonded": "C to 4 Ru (×2); C to 2 Ru (×2); H to 1 Ru; O to 1 Ru; C to 1 Ru"}, "after": {"eV_against_the_top_on_the_structures_mesh": -0.63, "parting_C3–H4_Å": 2.83, "bonded": "C to 4 Ru (×2); C to 2 Ru (×2); H to 2 Ru; C to 1 Ru (×2); O to 1 Ru"}}, "at_the_top": {"bonds_to_the_slab_Å": {"C1–Ru(s)": [2.05, 2.09, 2.28, 2.4], "C2–Ru(s)": [2.19, 2.21], "C3–Ru(s)": [2.06, 2.3], "H4–Ru(s)": [1.69], "O7–Ru(s)": [2.08], "C8–Ru(s)": [2.23], "C10–Ru(s)": [2.07, 2.1, 2.26, 2.28]}, "own_bonds_Å": {"C1–C2": 1.36, "C2–C3": 1.39, "C3–C5": 1.54, "C5–O7": 1.44, "C5–C8": 1.54, "C8–C10": 1.41}, "bader_charge_e": -1.82, "bader_charges_e": {"C1": -0.39, "C2": -0.33, "C3": -0.16, "C5": 0.51, "O7": -0.91, "C8": -0.1, "C10": -0.51}, "work_function_eV": {"clean": 5.2, "with_it": 4.7}, "d_band_centre_of_the_bonded_atoms_when_clean_eV": -1.38, "largest_move_of_a_slab_atom_Å": 0.23, "wavenumbers_cm-1": "896i 156 163 235 294 316 346 352 395 403 426 454 495 539 570 649 753 809 842 887 911 1101 1159 1192 1217 1324 1530 1718 2922 3043", "structure_Å": "C1 0.00 0.00 0.97; C2 1.28 0.06 1.45; C3 2.51 0.66 1.63; H4 3.57 -0.49 1.73; C5 3.05 1.87 2.41; H6 2.84 1.84 3.50; O7 2.49 3.07 1.84; C8 4.53 2.04 2.01; H9 5.13 2.71 2.64; C10 5.06 1.29 0.95; Ru(s) 1.49 1.38 -0.30; Ru(s) 1.40 -1.33 -0.23; Ru(s) -1.19 1.45 0.05; Ru(s) -1.29 -1.31 0.05; Ru(s) 3.72 -0.04 0.11; Ru(s) 3.70 2.93 0.15; Ru(s) 6.30 0.07 -0.24; Ru(s) 6.30 2.74 -0.26"}}, "run_times": ["a search for a fragment's poses with the learned potential PET-MAD (66 atoms): 456 s on 16 vCPUs (AMD EPYC).", "a search for a step's saddles with the learned potential PET-MAD (66 atoms): 862 s on 16 vCPUs (AMD EPYC).", "rev-vdW-DF2 search for a saddle and its ends in our DFT code, with the learned potential PET-MAD choosing the steps, 2 runs (66 atoms): 265 to 2,267 s each on 16 vCPUs (AMD EPYC, Intel Xeon).", "rev-vdW-DF2 relaxation of a slab in our DFT code (56 atoms): 27 s on 16 vCPUs (AMD EPYC).", "rev-vdW-DF2 single point on a slab in our DFT code, with a search for lower electronic states, 3 runs (56 to 66 atoms): 19 to 218 s each on 16 vCPUs (AMD EPYC).", "r²SCAN+rVV10 single point on a slab in our DFT code, with a search for lower electronic states, 2 runs (56 to 66 atoms): 110 to 134 s each on 16 vCPUs (AMD EPYC).", "optB88-vdW single point on a slab in our DFT code, with a search for lower electronic states, 2 runs (56 to 66 atoms): 37 to 45 s each on 16 vCPUs (AMD EPYC).", "RPBE single point on a slab in our DFT code, with a search for lower electronic states, 2 runs (56 to 66 atoms): 47 to 65 s each on 16 vCPUs (Intel Xeon).", "searches for saddles and their ends with a learned potential, and not DFT (66 atoms): 15 s on one shared H100.", "rev-vdW-DF2 force constants of an adsorbate by finite differences in our DFT code, 2 runs (66 atoms): 333 to 979 s each on 16 vCPUs (AMD EPYC, Intel Xeon)."]}